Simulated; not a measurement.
{"formula": "Mg2MnPt3", "space_group": "Cmmm", "property": "electric field gradients and quadrupole couplings", "method": {"name": "r²SCAN", "program": "dft", "known_error": "These runs use the DFT code's usual PAW data, as the ground state did."}, "notes": ["The gradients are for atoms at rest. Vzz is the tensor's principal value of largest size. A coupling is the size of eQVzz/h, for the isotope's tabulated quadrupole moment Q (Stone, IAEA, INDC(NDS)-0833, 2021). A site's number counts its element's sites in the structure's order.", "Spin–orbit coupling is left out, which can move the gradients at and beside Pt. In our tests it moved some heavy elements' by next to nothing, and Bi's in Bi₂Se₃ by over half.", "The gradients are those of the magnetic state, whose order, uneven filling of the orbitals or slight distortion can give a site a gradient or an asymmetry that the structure's symmetry forbids. Where it makes a site's atoms differ, the largest is given. An NQR line leaves out the hyperfine field of that order, which would split it.", "The remaining notes are on the crystal's structure and ground state.", "r²SCAN can give a metal moments that are too large, or that the real one lacks, and can choose the wrong order."], "caution": "Some of these results are doubtful; see the notes after them.", "values": {"sites": {"Mg1": {"Vzz_1e21_V_per_m2": -0.6, "asymmetry": 0.15, "isotope": "25Mg", "quadrupole_coupling_size_MHz": 2.89, "highest_NQR_line_MHz": 0.864}, "Mg2": {"Vzz_1e21_V_per_m2": -0.61, "asymmetry": 0.24, "isotope": "25Mg", "quadrupole_coupling_size_MHz": 2.95, "highest_NQR_line_MHz": 0.875}, "Mg3": {"Vzz_1e21_V_per_m2": -0.65, "asymmetry": 0.07, "isotope": "25Mg", "quadrupole_coupling_size_MHz": 3.11, "highest_NQR_line_MHz": 0.932}, "Mn": {"Vzz_1e21_V_per_m2": -2.3, "asymmetry": 0.11, "isotope": "55Mn", "quadrupole_coupling_size_MHz": 18.3, "highest_NQR_line_MHz": 5.49}, "Pt1": {"Vzz_1e21_V_per_m2": 20.3, "asymmetry": 0.27, "Vzz_axis": "along c"}, "Pt2": {"Vzz_1e21_V_per_m2": 19.6, "asymmetry": 0.1, "Vzz_axis": "along c"}}}, "structure": {"cell": {"a": 4.15, "b": 12.466, "c": 7.077}, "sites": [["Mg", "2a", 0, 0, 0], ["Mg", "2d", 0, 0, 0.5], ["Mg", "4i", 0, 0.3336, 0], ["Mn", "4j", 0, 0.3308, 0.5], ["Pt", "4l", 0, 0.5, 0.2539], ["Pt", "8n", 0, 0.1674, 0.2531]], "relaxed_in": "r²SCAN", "starting_structure": "a calculated one from the Alexandria database"}, "ground_state": {"method": "r²SCAN", "program": "dft", "energy_above_hull_meV_per_atom": 18, "magnetic_order": "antiferromagnetic"}, "notes_on_the_results": {"notes": ["By Löwdin's projections in the DFT code, Pt1's d orbitals hold 9.34 electrons, and dxy + dx²−y² − (dxz + dyz)/2 − dz² is −0.07, with z along the axis of Vzz; Pt2's d orbitals hold 9.31 electrons, and dxy + dx²−y² − (dxz + dyz)/2 − dz² is −0.06, with z along the axis of Vzz. These counts move charge from anions to cations, so they compare only between sites with like neighbours, and to about 0.03 electron. A positive imbalance makes Vzz more positive, but uneven p orbitals, which aren't counted, often outweigh it.", "The gradient at Pt1 and Pt2 is what is left of large parts that cancel.", "At Mg1, Mg2, Mg3 and Mn, a coarser mesh of k-points may change the gradient by up to a quarter, or by 0.04 × 10²¹ V/m² where it is small.", "We haven't compared a gradient at Pt1 and Pt2 with measurement, so the known error doesn't cover it."]}, "run_times": {"this_property": ["r²SCAN single point with electric field gradients (24 atoms, 504 k-points, spin-polarised): 1.7 min on 16 vCPUs (Intel Xeon).", "r²SCAN single point with electric field gradients on a coarser k-mesh as a check (24 atoms, 240 k-points, spin-polarised): 64 s on 16 vCPUs (Intel Xeon).", "r²SCAN single point (24 atoms, 240 k-points, spin-polarised): 62 s on 16 vCPUs (AMD EPYC).", "Together these used 61 vCPU-minutes."]}}